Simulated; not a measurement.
{"formula": "HfNF", "space_group": "P2_1/c", "property": "spin–orbit splittings at the band edges", "method": {"name": "r²SCAN with spin–orbit coupling", "program": "dft", "known_error": "In our tests on 11 semiconductors with no atom heavier than tellurium, r²SCAN's split-off energies were typically 5% under the measured ones (in Carrier and Wei, arXiv:cond-mat/0403409), while its gaps are usually too narrow, and its spin splittings have had only one test against measurement (Sakano et al., arXiv:1205.3005)."}, "notes": ["The bands, and so the gap, were made self-consistent with spin–orbit coupling, with no atom moved.", "The crystal has an inversion, which with time reversal keeps every level twofold, so no band's spins are split.", "Coordinates of k are in the reciprocal axes of the conventional cell.", "The remaining notes are on the crystal's structure and ground state.", "The gap in r²SCAN is typically 20 to 30% too narrow, by our tests."], "structure": {"cell": {"a": 5.315, "b": 5.29, "c": 5.367, "beta": 99.92}, "sites": [["Hf", "4e", 0.1781, 0.0198, 0.2843], ["N", "4e", 0.0378, 0.747, 0.5086], ["F", "4e", 0.4518, 0.1658, 0.6632]], "relaxed_in": "r²SCAN", "starting_structure": "a calculated one, made by putting other elements into a structure from the Materials Project or the Crystallography Open Database and relaxing it with the learned potential PET-OMat"}, "values": {"r²SCAN_gap_without_the_coupling_eV": 2.92, "r²SCAN_gap_with_the_coupling_eV": 2.92, "valence_top_at": "near k = (0, 0.44, 0)", "conduction_bottom_at": "Γ", "valence_spin_splitting_meV": 0, "valence_spin_splitting_coefficient_α_eV_Å": 0, "conduction_spin_splitting_meV": 0, "conduction_spin_splitting_coefficient_α_eV_Å": 0}, "ground_state": {"method": "r²SCAN", "program": "dft", "energy_above_hull_meV_per_atom": 0, "magnetic_order": "none"}, "notes_on_the_results": {"notes": ["Without the coupling, neither edge is a threefold level that lies clear of the other bands, so no split-off energy is given."]}, "run_times": {"this_property": ["r²SCAN+SOC single point with band energies (12 atoms, 72 k-points, with a search for the band edges over many further k-points): 13 s on 16 vCPUs (AMD EPYC)."]}}